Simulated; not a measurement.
{"formula": "Th3N4", "space_group": "R-3m", "property": "relaxed structure and ground state", "method": {"name": "SCAN", "program": "VASP 6.6.1", "in_general": "The crystal is relaxed with density functional theory in VASP, a plane-wave PAW code, using SCAN, a meta-GGA functional, with spin. DFT starts from a learned potential's guess (PET-MAD or PET-OMat) where that lies near the starting structure, and from the starting structure too where the guess goes far. A few collinear magnetic orders are tried wherever a moment survives, and the relaxation keeps the starting symmetry unless such an order lowers it. All this is at 0 K, for perfectly ordered crystals, without zero-point energy, spin–orbit coupling, a Hubbard U or long-range dispersion forces. VASP gives the energies, forces and stresses, and our own optimiser moves the atoms and the cell, with the stress corrected for the finite cutoff."}, "notes": ["Thorium has no stable isotope, so this crystal is radioactive."], "values": {"volume_Å3_per_atom": 16.88, "density_g_per_cm3": 10.57, "formation_energy_eV_per_atom": -1.805, "band_gap_eV": 1.72, "least_direct_gap_eV": 2.14, "magnetic_order": "none"}, "structure": {"cell": {"a": 3.867, "c": 27.365}, "sites": [["Th", "3a", 0, 0, 0], ["Th", "6c", 0, 0, 0.2219], ["N", "6c", 0, 0, 0.1325], ["N", "6c", 0, 0, 0.3771]], "relaxed_in": "SCAN", "starting_structure": "a measured one from the Crystallography Open Database", "before_relaxation": {"space_group": "R-3m", "cell": {"a": 3.875, "c": 27.39}, "sites": [["Th", "3a", 0, 0, 0], ["Th", "6c", 0, 0, 0.2221], ["N", "6c", 0, 0, 0.132], ["N", "6c", 0, 0, 0.3766]]}}, "measured": ["Measured at an unlisted temperature: a = 3.875 Å and c = 27.390 Å (Bowman and Arnold, Acta Crystallographica B 27, 243, 1971; COD 2107066). The relaxed volume is 0.5% smaller. In the measured cell, the relaxed fractional coordinates put every atom within 0.02 Å of its measured place."], "notes_on_the_results": {"notes": ["Relaxed Th₃N₄: space group R-3m, 7 atoms in the primitive cell, 16.88 Å³ per atom, 10.57 g/cm³", "Neighbours: Th1 has 6 N at 2.53 Å and 12 Th (6 at 3.78 and 6 at 3.87 Å) [ThN₆ octahedron, angles 80 to 100°]. Th2 has 7 N (3 at 2.31, 1 at 2.45 and 3 at 2.90 Å) and 12 Th (3 at 3.76, 3 at 3.78 and 6 at 3.87 Å). N1 has 4 Th (3 at 2.31 and 1 at 2.45 Å). N2 has 6 Th (3 at 2.53 and 3 at 2.90 Å).", "Formation energy: −1.805 eV per atom, from fcc Th (space group Fm-3m) and N₂ molecules.", "Magnetism: no moments survive from a start with parallel spins.", "Band gap (SCAN): 1.72 eV, indirect, from a point near k = (0.31, 0.35, 0.81) to the zone-boundary point k = (0, 0.5, 1). The least direct gap is 2.14 eV, at a point near k = (0.29, 0.35, 1). Here k is in the reciprocal axes of the conventional cell."]}, "run_times": {"this_calculation": ["VASP, SCAN single point, 2 runs (7 atoms): 1.7 min (49 k-points, spin-polarised, light settings) and 2.0 min (200 k-points) on 4 vCPUs (AMD EPYC).", "The learned potential PET-OMat, finite-difference Hessian to precondition DFT's relaxation (7 atoms): 6 s on 4 vCPUs (Intel Xeon).", "VASP, SCAN relaxation (7 atoms, 49 k-points, 4 steps): 4.4 min on 4 vCPUs (AMD EPYC).", "VASP, SCAN single point with band energies (7 atoms, 100 k-points, bands at 108 k-points): 6.9 min on 4 vCPUs (AMD EPYC).", "Together these used 61 vCPU-minutes."]}}